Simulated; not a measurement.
{"formula": "WS2", "space_group": "R3m", "property": "spin–orbit splittings at the band edges", "method": {"name": "r²SCAN with spin–orbit coupling", "program": "dft", "known_error": "In our tests on 11 semiconductors with no atom heavier than tellurium, r²SCAN's split-off energies were typically 5% under the measured ones (in Carrier and Wei, arXiv:cond-mat/0403409), while its gaps are usually too narrow, and its spin splittings have had only one test against measurement (Sakano et al., arXiv:1205.3005)."}, "notes": ["The bands, and so the gap, were made self-consistent with spin–orbit coupling, with no atom moved.", "Coordinates of k are in the reciprocal axes of the conventional cell.", "The remaining notes are on the crystal's structure and ground state.", "The gap in r²SCAN+rVV10 is typically 20 to 30% too narrow, by our tests.", "With spin–orbit coupling a gap in r²SCAN+rVV10 is usually too narrow, so it needn't be nearer the real one than the gap without."], "structure": {"cell": {"a": 3.172, "c": 18.713}, "sites": [["W", "3a", 0, 0, 0], ["S", "3a", 0, 0, 0.2499], ["S", "3a", 0, 0, 0.4168]], "relaxed_in": "r²SCAN+rVV10", "starting_structure": "a measured one from the Crystallography Open Database"}, "values": {"r²SCAN_gap_without_the_coupling_eV": 1.18, "r²SCAN_gap_with_the_coupling_eV": 1.04, "valence_top_at": "zone-boundary point k = (0, 0, 1.5)", "conduction_bottom_at": "near k = (0.18, 0.18, 0)", "valence_spin_splitting_meV": 0, "valence_spin_splitting_coefficient_α_eV_Å": "under 0.05", "conduction_spin_splitting_meV": 210}, "measured": ["Measured: optical gap 2.07 eV (3R)."], "ground_state": {"method": "r²SCAN+rVV10", "program": "dft", "energy_above_hull_meV_per_atom": 0, "magnetic_order": "none"}, "notes_on_the_results": {"notes": ["Without the coupling, neither edge is a threefold level that lies clear of the other bands, so no split-off energy is given.", "Spins at the valence edge: the band's two branches lie within 1 meV of each other. Near the zone-boundary point k = (0, 0, 1.5) they have no splitting that is linear in k, or one with a coefficient under 0.05 eV Å.", "Spins at the conduction edge: the band's two branches lie 207 meV apart, with their spins along [1 0 3]. The edge is a valley away from the k-points at which time reversal makes them meet, so it has no Rashba coefficient."]}, "run_times": {"this_property": ["r²SCAN single point, 2 runs (3 atoms): 3 s (196 k-points) and 4 s (722 k-points) on 4 vCPUs (AMD EPYC).", "r²SCAN single point with band energies, 2 runs (3 atoms, 196 k-points): 2 s (bands at 37 k-points) and 8 s (bands at 151 k-points) on 4 vCPUs (AMD EPYC).", "r²SCAN+SOC single point with band energies (3 atoms, 196 k-points, with a search for the band edges): 31 s on 4 vCPUs (AMD EPYC).", "Together these used 3.2 vCPU-minutes."]}}